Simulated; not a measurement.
{"formula": "AuSe2Br6", "space_group": "P-1", "property": "magnetic ground state among collinear orders", "method": {"name": "r²SCAN+rVV10", "program": "dft", "known_error": "On insulators without a U in our tests, it told rightly whether a magnet has a net moment or is an antiferromagnet in 124 of 135, missed measured ordered moments by 0.4 μB on average, and gave an order to 9 of 22 that really have none. Its competing phases and elements may have used any of our builds. Put on one zero, their energies agreed within 0.13 meV per atom in nine of ten, but about one magnetic run in fifty ended in another state."}, "notes": ["The moments are spins alone, and a site's is that within a sphere whose radius is about 0.4 of its atom's shortest bond.", "A label such as Br3 counts that element's sites, in the structure's order.", "The values with spin–orbit coupling rest on a further run, with no atom moved and the spins started along c. All the others leave it out."], "caution": "Some of these results are doubtful; see the notes after them.", "values": {"magnetic_order": "antiferromagnetic", "kind_of_order_is_decided_in_this_method": true, "net_moment_μB_per_formula_unit": 0.0, "site_moments_μB": {"Au": [0.23, -0.23], "Se": [0.08, -0.08], "Br3": [0.07, -0.07]}, "with_spin_orbit": {"sizes_of_spin_moments_μB": {"Au": 0.23}}, "without_it_on_the_same_k_points": {"sizes_of_spin_moments_μB": {"Au": 0.23}}, "list_of_orders": [{"order": "the ground state's order (spins opposed in all of the Au–Au pairs at 4.24 Å, none at 7.69 Å and all at 8.78 Å)", "energy_meV_per_magnetic_atom": -22}, {"order": "spins opposed in none of the Au–Au pairs at 4.24 Å, all at 7.69 Å and all at 8.78 Å", "energy_meV_per_magnetic_atom": -14.8}, {"order": "spins opposed in all of the Au–Au pairs at 4.24 Å, all at 7.69 Å and all at 8.78 Å", "energy_meV_per_magnetic_atom": -9.0}, {"order": "no moments", "energy_meV_per_magnetic_atom": 0}]}, "structure": {"cell": {"a": 4.247, "b": 7.681, "c": 8.828, "alpha": 103.23, "beta": 99.43, "gamma": 90.74}, "sites": [["Au", "1a", 0, 0, 0], ["Se", "2i", 0.3501, 0.2296, 0.2269], ["Br", "2i", 0.0964, 0.4946, 0.2089], ["Br", "2i", 0.2554, 0.196, 0.4719], ["Br", "2i", 0.3099, 0.15, 0.837]], "relaxed_in": "r²SCAN+rVV10", "starting_structure": "a calculated one, made by putting other elements into a structure from the Materials Project or the Crystallography Open Database and relaxing it with the learned potential PET-OMat"}, "ground_state": {"method": "r²SCAN+rVV10", "program": "dft", "energy_above_hull_meV_per_atom": 42}, "notes_on_the_results": {"notes": ["By their coarse meshes of k-points, the list's energies can be several meV off.", "Spins are opposed in all of the Au–Au pairs at 4.25 Å. The spins form alternating (1 0 −1) layers, 4.0 Å apart.", "This is the lowest state found from 13 collinear starts. The list's distances and energies, per Au, are from rougher runs with fewer k-points, on the structure relaxed from parallel spins. With the two compared states relaxed and with the full k-points, this state lies 24 meV per Au below the state without moments.", "In r²SCAN+rVV10, a gap as narrow as this crystal's is often half the real one, or less."]}}